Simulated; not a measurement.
{"formula": "InSiTe3", "space_group": "P-31m", "property": "lattice thermal conductivity", "of": {"temperature_K": 300}, "method": {"name": "the phonons' Boltzmann equation with three-phonon, four-phonon and isotope scattering, and wave-like tunnelling between branches, on forces from r²SCAN+rVV10", "program": "The DFT code, phono3py 4.13 and FourPhonon 1.3, with our own scripts for the force constants", "known_error": "In our test of r²SCAN+rVV10 near 300 K on 14 crystals of layers or chains, and none of molecules, it was typically a factor of 1.4 from the measured value, and mostly too high."}, "notes": ["The crystal is taken as perfectly ordered, and any mixing of its elements on one kind of site, as in a solid solution, would usually lower the conductivity, and greatly if their masses differ widely.", "The conductivity is a mean over directions, for the perfect lattice as it is at 0 K, whether or not that survives to this temperature.", "The force constants were fitted to the forces in 96 randomly displaced supercells, with Born charges found by perturbation theory with r²SCAN.", "Across weak bonds the value is the least sure: in three layered crystals, other random supercells moved it by 11 to 24%, and the ratio of the best direction to the worst by up to 37%.", "The strongest bonds set the cubic forces' share, which says little of a loosely held atom.", "The carriers' medians are weighted by the heat that each mode carries, and that of the free path needn't be the product of the other two. These medians follow whichever modes still carry the heat, so more scattering can raise them.", "The carriers' speed along a direction is only its part that way, and the figures that name no direction are of the mean.", "Branches are counted from the lowest at each wavevector.", "The phonons' mesh has 1,089 wavevectors, and a listed mode's share of the heat is that of all its equivalent wavevectors together. The modes nearest Γ also stand for the longer waves that the mesh misses, so their shares, and those of the lowest frequencies, depend on the mesh.", "Tunnelling between branches is in the conductivity, and is left out of the shares of the heat and of the medians. Tunnelling isn't calculated again for any figure in grains, with one isotope or without four-phonon scattering.", "The grains' walls are taken to scatter every phonon.", "Wavevectors q are in the reciprocal axes of the conventional cell.", "The values leave out spin–orbit coupling.", "The remaining notes are on the crystal's structure and ground state.", "Without spin–orbit coupling, a narrow gap in r²SCAN+rVV10 of a compound of Sb, Te, Hg or Tl can be too wide as well as too narrow.", "With spin–orbit coupling a gap in r²SCAN+rVV10 is usually too narrow, so it needn't be nearer the real one than the gap without."], "structure": {"cell": {"a": 7.077, "c": 7.213}, "sites": [["In", "2c", "1/3", "2/3", 0], ["Si", "2e", 0, 0, 0.1602], ["Te", "6k", 0.3388, 0, 0.2626]], "relaxed_in": "r²SCAN+rVV10", "starting_structure": "a calculated one from the Materials Project"}, "values": {"conductivity_W_per_m_K": 1.9, "conductivity_by_axis_W_per_m_K": {"a": 2.4, "b": 2.4, "c": 0.91}, "isotopically_pure_conductivity_W_per_m_K": 1.9, "conductivity_in_100_nm_grains_W_per_m_K": 1.3, "lattice_thermal_diffusivity_mm2_per_s": 1.5, "isochoric_heat_capacity_MJ_per_m3_K": 1.25, "heat_carriers": {"median_free_path_nm": 39, "median_speed_km_per_s": 1.9, "median_lifetime_ps": 18, "percent_of_heat_capacity_that_carries_half_the_heat": 0.98}, "heat_carriers_along_the_best_direction": {"median_speed_km_per_s": 1.6, "median_lifetime_ps": 16, "percent_of_heat_capacity_that_carries_half_the_heat": 0.64}, "heat_carriers_along_the_worst_direction": {"median_speed_km_per_s": 1.2, "median_lifetime_ps": 57, "percent_of_heat_capacity_that_carries_half_the_heat": 0.1}, "frequency_below_which_heat_is_carried_cm-1": {"50%": 27, "90%": 61}, "percent_of_heat_by_frequency_cm-1": {"0 to 20": 30, "20 to 30": 24, "30 to 40": 18, "40 to 50": 10, "50 to 60": 8, "60 to 70": 3, "70 to 80": 1, "80 to 90": 1, "90 to 100": 1, "over 100": 4}, "percent_of_heat_by_branch": {"1": 21, "2": 23, "3": 29, "4": 12, "5": 4, "6": 1, "7 to 30": 9}, "modes_that_carry_the_most_heat": [{"branch": 3, "at": "q = (1/11, 0, 1/9)", "equivalent_wavevectors": 12, "frequency_cm-1": 20, "speed_km_per_s": 3.4, "lifetime_ps": 44, "percent_of_heat": 6.4}, {"branch": 3, "at": "q = (1/11, 0, 0)", "equivalent_wavevectors": 6, "frequency_cm-1": 19, "speed_km_per_s": 3.7, "lifetime_ps": 63, "percent_of_heat": 6.0}, {"branch": 1, "at": "q = (1/11, 0, 1/9)", "equivalent_wavevectors": 12, "frequency_cm-1": 12, "speed_km_per_s": 1.7, "lifetime_ps": 120, "percent_of_heat": 4.3}, {"branch": 2, "at": "q = (1/11, 0, 1/9)", "equivalent_wavevectors": 12, "frequency_cm-1": 12, "speed_km_per_s": 2.0, "lifetime_ps": 62, "percent_of_heat": 3.1}, {"branch": 2, "at": "q = (1/11, 0, 0)", "equivalent_wavevectors": 6, "frequency_cm-1": 11, "speed_km_per_s": 2.2, "lifetime_ps": 86, "percent_of_heat": 2.8}, {"branch": 3, "at": "q = (0, 0, 1/9)", "equivalent_wavevectors": 2, "frequency_cm-1": 11, "speed_km_per_s": 2.1, "lifetime_ps": 210, "percent_of_heat": 2.6}, {"branch": 3, "at": "q = (1/11, 0, 2/9)", "equivalent_wavevectors": 12, "frequency_cm-1": 25, "speed_km_per_s": 2.2, "lifetime_ps": 32, "percent_of_heat": 1.6}, {"branch": 3, "at": "q = (2/11, 0, 1/9)", "equivalent_wavevectors": 12, "frequency_cm-1": 37, "speed_km_per_s": 3.2, "lifetime_ps": 16, "percent_of_heat": 1.6}], "heat_capacity_weighted_anharmonic_linewidth_percent_of_frequency": 2.3, "cubic_forces_at_classical_thermal_displacements_percent_of_harmonic": 18, "four_phonon_percent_of_heat_carrying_phonons_scattering": 7, "tunnelling_percent_of_conductivity": 5}, "measured": ["Measured on InSiTe3 (P-3): thermal conductivity 0.75 W/(m K) (polycrystal, 95% dense, 295 K, laser flash)."], "ground_state": {"method": "r²SCAN+rVV10", "program": "dft", "energy_above_hull_meV_per_atom": 0, "magnetic_order": "none"}, "notes_on_the_results": {"notes": ["The conductivity would be 9% higher without four-phonon scattering, and 1% lower in the relaxation-time approximation.", "Our own correction for the longest sound waves, which phono3py's mesh samples poorly, gives 11% of the conductivity.", "A separate calculation of its harmonic spectrum, by frozen waves, found no imaginary mode at its own wavevectors."]}, "run_times": {"this_property": ["Drawing of randomly displaced supercells: 1 s on 4 vCPUs (Intel Xeon).", "r²SCAN+rVV10 single point, 100 runs: from 15 s (30 atoms, 12 k-points) to 83 s (50 atoms, 6 k-points) on 16 vCPUs, summing to 64 min.", "r²SCAN DFPT permittivity and Born charges with their ground state, 2 runs (10 atoms): 97 s (81 k-points, 160-point k-mesh for the field's response in a reduced basis) and 6.1 min (7×7×7 k-mesh, 10×10×10 k-mesh for the field's response in a reduced basis) on 16 vCPUs (AMD EPYC).", "phono3py and FourPhonon, phonon Boltzmann transport with three-phonon scattering and randomly sampled four-phonon processes, after a fit of force constants to given forces (10 atoms, 1,089 three-phonon q-points): 6.1 min on 16 vCPUs (AMD EPYC).", "Together these used 21 vCPU-hours."]}}